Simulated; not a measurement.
{"formula": "NaInSnBr4", "space_group": "P2_1/m", "property": "Bader charges", "method": {"name": "r²SCAN+rVV10, with Bader's analysis of the density", "program": "our DFT code", "known_error": "In our tests on over 100 crystals, our DFT code's and VASP's mean charges of an element differed by 0.01 e in the median, and by about 0.3 e at most, in perchlorates, where our DFT code's match a calculation with all the electrons."}, "notes": ["Sites are numbered by element in the order of the structure's list, and are given only where an element's atoms differ by 0.05 e or more.", "A Bader charge is not an oxidation state: in a salt it's usually smaller, and in an alloy it also counts how the atoms share the space.", "Our own script averages the atoms' charges, and gives any maximum of the density on a bond between two like atoms of a non-metal or metalloid to those atoms.", "The values leave out spin–orbit coupling.", "The remaining notes are on the crystal's structure and ground state.", "The gap of a halide in r²SCAN+rVV10 is typically 25 to 35% too narrow, by our tests."], "caution": "The crystal's structure or ground state is in some doubt; see the notes after the results.", "structure": {"cell": {"a": 7.348, "b": 7.138, "c": 9.273, "beta": 110.46}, "sites": [["Na", "2e", 0.2291, 0.25, 0.1804], ["In", "2e", 0.7348, 0.25, 0.5694], ["Sn", "2e", 0.7227, 0.25, 0.1138], ["Br", "2e", 1.0421, 0.25, 0.3968], ["Br", "2e", 1.032, 0.25, 0.869], ["Br", "4f", 0.5333, -0.008, 0.2241]], "relaxed_in": "r²SCAN+rVV10", "starting_structure": "a calculated one from the Alexandria database"}, "values": {"mean_charges_e": {"Na": 0.86, "In": 0.73, "Sn": 1.15, "Br": -0.69}, "charges_of_unlike_sites_e": {"Br1": -0.68, "Br2": -0.75, "Br3": -0.66}, "mean_basin_volumes_Å3": {"Na": 10.1, "In": 33.4, "Sn": 26.6, "Br": 39.4}}, "ground_state": {"method": "r²SCAN+rVV10", "program": "our DFT code", "energy_above_hull_meV_per_atom": 115, "magnetic_order": "none"}, "notes_on_the_results": {"notes": ["The remaining notes are on the crystal's structure and ground state.", "The crystal's relaxation moved far from the starting structure."]}, "run_times": {"this_property": ["Our DFT code, r²SCAN+rVV10 single point with Bader charges (14 atoms, 100 k-points): 12 s on 16 vCPUs (Intel Xeon)."]}}